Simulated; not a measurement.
{"formula": "CsNaGe2", "space_group": "P2_1/c", "property": "relaxed structure and formation energy", "method": {"name": "r²SCAN", "program": "dft", "known_error": "On alloys and other crystals with few anions or none in our tests, it missed measured formation enthalpies by 0.05 eV per atom and volumes by 1.5% on average. Its competing phases and elements may have used any of our builds. Put on one zero, their energies agreed within 0.13 meV per atom in nine of ten, but about one magnetic run in fifty ended in another state."}, "notes": ["A learned potential took the relaxation's first steps, and DFT finished it. No distortion of lower symmetry was looked for, except any that an order of spins or orbitals brings, so the crystal may be unstable against one.", "The hull is built from a list of measured and predicted phases of these elements, in the same method. Most of those were relaxed by a learned potential and then loosely by DFT, which in a few left the potential's cell as it was.", "A label such as Cs1 counts that element's sites, in the structure's order.", "The formation energy is relative to bcc Cs, bcc Na and diamond Ge.", "Our list of phases has no other structure of this formula, so none was compared.", "The gap in r²SCAN is typically 20 to 30% too narrow, by our tests."], "values": {"formation_energy_eV_per_atom": -0.278, "energy_above_hull_meV_per_atom": 0, "cohesive_energy_eV_per_atom": 2.66, "band_gap_eV": 1.38, "gap_is_direct": true, "least_direct_gap_eV": 1.38, "density_g_per_cm3": 3.87, "volume_Å3_per_atom": 32.34, "magnetic_order": "none", "dimensions_of_bonding": 3, "is_polar": false, "nearest_neighbours_Å": {"Ge–Ge": 2.51, "Na–Ge": 2.94, "Cs–Na": 3.64}, "neighbours": {"Cs1": "2 Na at 3.65 and 3.67 Å, 6 Ge at 3.78 to 4.00 Å and 4 Cs at 4.18 to 4.48 Å [2 more Ge at 4.60 to 4.64 Å]", "Cs2": "2 Na at 3.64 and 3.72 Å, 9 Ge at 3.75 to 4.69 Å and 5 Cs at 4.18 to 4.67 Å [1 more Ge at 5.04 Å]", "Na1": "6 Ge at 2.94 to 3.31 Å, 3 Na (1 at 3.23, 1 at 3.53 and 1 at 3.73 Å) and 2 Cs at 3.67 and 3.72 Å", "Na2": "7 Ge at 3.10 to 3.28 Å, 2 Na at 3.53 and 3.73 Å and 2 Cs at 3.64 and 3.65 Å", "Ge1 and Ge2": "3 Ge at 2.51 to 2.62 Å, 3 Na at 2.94 to 3.27 Å and 4 Cs at 3.75 to 4.27 Å [more Cs from 5.04 Å]", "Ge3": "3 Ge (1 at 2.54, 1 at 2.57 and 1 at 2.59 Å), 3 Na (1 at 3.00, 1 at 3.25 and 1 at 3.28 Å) and 3 Cs (1 at 3.89, 1 at 3.90 and 1 at 3.99 Å) [2 more Cs at 4.64 to 4.69 Å]", "Ge4": "3 Ge (1 at 2.59, 1 at 2.60 and 1 at 2.62 Å), 4 Na at 3.11 to 3.31 Å and 3 Cs (1 at 3.98, 1 at 4.08 and 1 at 4.09 Å) [1 more Cs at 4.60 Å]"}, "lowest_mixture_of_other_formulas": [{"formula": "Cs3NaGe4", "space_group": "Cmcm", "share_of_atoms": 0.667, "formation_energy_eV_per_atom": -0.304, "structure_is_by_analogy": true}, {"formula": "NaGe", "space_group": "P2_1/c", "share_of_atoms": 0.333, "formation_energy_eV_per_atom": -0.212, "structure_is_from": "the Materials Project"}], "energy_above_that_mixture_meV_per_atom": -5}, "structure": {"cell": {"a": 8.519, "b": 9.766, "c": 13.372, "beta": 111.51}, "sites": [["Cs", "4e", 0.0075, 0.0187, 0.2772], ["Cs", "4e", 0.1517, 0.2052, 0.0339], ["Na", "4e", 0.4456, 0.6016, 0.8978], ["Na", "4e", 0.4513, 0.5351, 0.3143], ["Ge", "4e", 0.2672, 0.5988, 0.0595], ["Ge", "4e", 0.288, 0.6917, 0.6729], ["Ge", "4e", 0.3148, 0.6645, 0.4907], ["Ge", "4e", 0.4413, 0.222, 0.3539]], "relaxed_in": "r²SCAN", "before_relaxation": {"source": "a calculated one from the Materials Project", "space_group": "P2_1/c", "cell": {"a": 8.544, "b": 9.726, "c": 13.335, "beta": 111.34}, "sites": [["Cs", "4e", 0.0083, 0.0192, 0.2779], ["Cs", "4e", 0.1539, 0.204, 0.0344], ["Na", "4e", 0.4458, 0.6007, 0.8963], ["Na", "4e", 0.4498, 0.5359, 0.3143], ["Ge", "4e", 0.2663, 0.5982, 0.059], ["Ge", "4e", 0.2852, 0.6896, 0.6712], ["Ge", "4e", 0.3134, 0.6649, 0.489], ["Ge", "4e", 0.4444, 0.2226, 0.3542]]}}, "notes_on_the_results": {"notes": ["The relaxed crystal is itself among the listed phases, one from the Materials Project, and the Materials Project or the COD lists a sample in its space group.", "No moments survive from a start with parallel spins.", "The band gap is direct, at the zone-boundary point k = (0.5, 0, 0). Here k is in the reciprocal axes of the conventional cell."]}, "run_times": {"relaxation_and_ground_state": ["The learned potential PET-MAD, first guess at the structure, which DFT may not use (32 atoms): 12 s on 4 vCPUs (AMD EPYC).", "r²SCAN single point, 2 runs (32 atoms): 15 s (12 k-points, spin-polarised) and 18 s (40 k-points) on 16 vCPUs (AMD EPYC).", "r²SCAN relaxation (32 atoms, 12 k-points, 5 steps): 16 s on 16 vCPUs (AMD EPYC).", "r²SCAN single point with band energies, 3 runs (32 atoms, 12 k-points): from 16 s (bands at 15 k-points) to 34 s (bands at 50 k-points) on 16 vCPUs (AMD EPYC), summing to 76 s.", "Together these used 34 vCPU-minutes."]}}